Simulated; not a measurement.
{"formula": "LuMnF5", "space_group": "C2/c", "property": "electric field gradients and quadrupole couplings", "method": {"name": "r²SCAN+U (U = 1.7 eV on Mn)", "program": "dft", "known_error": "In our tests on 74 crystals, none a known magnet or with a U, 83 quadrupole couplings lay typically 10% from the measured ones, but small ones can be far off, and in four salts with nearly degenerate d orbitals Fe's Mössbauer splittings were mostly 1.6 to 3 times too large."}, "notes": ["The gradients are for atoms at rest. Vzz is the tensor's principal value of largest size. A coupling is the size of eQVzz/h, for the isotope's tabulated quadrupole moment Q (Stone, IAEA, INDC(NDS)-0833, 2021). A site's number counts its element's sites in the structure's order.", "Spin–orbit coupling is left out, which can move the gradients at and beside Lu. In our tests it moved some heavy elements' by next to nothing, and Bi's in Bi₂Se₃ by over half.", "The gradients are those of the magnetic state, whose order, uneven filling of the orbitals or slight distortion can give a site a gradient or an asymmetry that the structure's symmetry forbids. Where it makes a site's atoms differ, the largest is given. An NQR line leaves out the hyperfine field of that order, which would split it.", "The remaining notes are on the crystal's structure and ground state.", "In our tests on five chlorides and bromides, the gap in r²SCAN with a U was up to 1.5 eV too narrow. We have tested no fluoride, whose gap may be several eV too narrow.", "r²SCAN+U can choose the wrong magnetic order, or give one to a crystal that really has none."], "caution": "Some of these results are doubtful; see the notes after them.", "values": {"sites": {"Lu": {"Vzz_1e21_V_per_m2": 18.7, "asymmetry": 0.54, "isotope": "175Lu", "quadrupole_coupling_size_MHz": 1581, "highest_NQR_line_MHz": 329}, "Mn": {"Vzz_1e21_V_per_m2": -6.53, "asymmetry": 0.18, "Vzz_axis": "towards a neighbouring F", "isotope": "55Mn", "quadrupole_coupling_size_MHz": 52.1, "highest_NQR_line_MHz": 15.5}, "F1": {"Vzz_1e21_V_per_m2": -4.53, "asymmetry": 0.08}, "F2": {"Vzz_1e21_V_per_m2": 4.49, "asymmetry": 0.81}, "F3": {"Vzz_1e21_V_per_m2": 6.16, "asymmetry": 0.11}}}, "structure": {"cell": {"a": 9.113, "b": 6.632, "c": 8.062, "beta": 116.55}, "sites": [["Lu", "4a", 0, 0, 0], ["Mn", "4e", 0, 0.4755, 0.25], ["F", "4e", 0, 0.1203, 0.25], ["F", "8f", 0.0289, 0.3073, 0.9502], ["F", "8f", 0.2546, 0.0522, 0.6432]], "relaxed_in": "r²SCAN+U (U = 1.7 eV on Mn)", "starting_structure": "a calculated one from the Open Quantum Materials Database"}, "ground_state": {"method": "r²SCAN+U", "program": "dft", "energy_above_hull_meV_per_atom": 108, "magnetic_order": "antiferromagnetic"}, "notes_on_the_results": {"notes": ["By Löwdin's projections, Mn's d orbitals hold 5.17 electrons, and dxy + dx²−y² − (dxz + dyz)/2 − dz² is −0.03, with z along the axis of Vzz. These counts move charge from anions to cations, so they compare only between sites with like neighbours, and to about 0.03 electron. A positive imbalance makes Vzz more positive, but uneven p orbitals, which aren't counted, often outweigh it.", "Where the asymmetry is near 1, Vzz's sign and axis say little."]}, "run_times": {"this_property": ["r²SCAN+U single point with electric field gradients (14 atoms, 189 k-points, spin-polarised): 79 s on 16 vCPUs (Intel Xeon).", "r²SCAN+U single point (14 atoms, 189 k-points, spin-polarised): 28 s on 16 vCPUs (AMD EPYC).", "Together these used 29 vCPU-minutes."]}}